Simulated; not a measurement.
{"formula": "RbRhPuS3", "space_group": "P2_1/m", "property": "Bader charges", "method": {"name": "r²SCAN+rVV10, with Bader's analysis of the density", "program": "our DFT code", "known_error": "In our tests on over 100 crystals, our DFT code's and VASP's mean charges of an element differed by 0.01 e in the median, and by about 0.3 e at most, in perchlorates, where our DFT code's match a calculation with all the electrons."}, "notes": ["Sites are numbered by element in the order of the structure's list, and are given only where an element's atoms differ by 0.05 e or more.", "A Bader charge is not an oxidation state: in a salt it's usually smaller, and in an alloy it also counts how the atoms share the space.", "Our own script averages the atoms' charges, and gives any maximum of the density on a bond between two like atoms of a non-metal or metalloid to those atoms.", "Electrons between the atoms, as in an electride, count as an atom's unless the density has a maximum there.", "The values leave out spin–orbit coupling.", "The remaining notes are on the crystal's structure and ground state.", "A partly filled 5f shell has several states in r²SCAN, and a calculation can end in one that is up to 0.1 eV per atom above the lowest, with another gap and another ranking of the magnetic orders.", "r²SCAN puts the filled 5f levels of plutonium too high and the empty ones too low, which can close a gap.", "r²SCAN+rVV10 can give a metal moments that are too large, or that the real one lacks, and can choose the wrong order."], "caution": "The crystal's structure or ground state is in some doubt; see the notes after the results.", "values": {"mean_charges_e": {"Rb": 0.82, "Rh": 0.23, "Pu": 1.83, "S": -0.96}, "charges_of_unlike_sites_e": {"S1": -1.02, "S2": -1.2, "S3": -0.66}, "mean_basin_volumes_Å3": {"Rb": 27.1, "Rh": 17.7, "Pu": 19.3, "S": 28.9}}, "structure": {"cell": {"a": 8.825, "b": 4.039, "c": 9.251, "beta": 107.95}, "sites": [["Rb", "2e", 0.2004, 0.25, 0.2409], ["Rh", "2e", 0.08, 0.25, 0.5905], ["Pu", "2e", 0.6762, 0.25, 0.1513], ["S", "2e", 0.1257, 0.25, 0.8604], ["S", "2e", 0.5382, 0.25, 0.8429], ["S", "2e", 0.8117, 0.25, 0.4592]], "relaxed_in": "r²SCAN+rVV10", "starting_structure": "a calculated one from the Alexandria database"}, "ground_state": {"method": "r²SCAN+rVV10", "program": "our DFT code", "energy_above_hull_meV_per_atom": 120, "magnetic_order": "antiferromagnetic"}, "notes_on_the_results": {"notes": ["The basins leave out 4% of the cell, where the density is under 0.001 electrons per bohr³.", "The remaining notes are on the crystal's structure and ground state.", "The ground state's moments on plutonium are the spins alone, without the orbital moments that spin–orbit coupling brings. The real moments on plutonium, and their order, may be quite different, or they may vanish."]}, "run_times": {"this_property": ["Our DFT code, r²SCAN+rVV10 single point with Bader charges (24 atoms, 144 k-points, spin-polarised): 4.2 min on 16 vCPUs (Intel Xeon)."]}}